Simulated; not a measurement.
{"material": "amorphous SiO₂/largely crystalline HfO₂ with an oxide layer of 75% Nb and 25% Zr", "family": "dipole layers between amorphous silica and largely crystalline hafnia", "design": {"dopant": "Nb", "codopant": "Zr", "share": 25}, "added_cations_1e14_per_cm2": {"Nb": 5.44, "Zr": 1.81}, "method": "Learned potentials made this structure. NEP89 quenched the two films, and PET-MAD relaxed them, and then, with every mass set to 25 u, melted the middle of the stack at 5000 K, held it at 3200 K for 4.5 ps, cooled it to 1400 K in 9 ps and then to 100 K, and relaxed it. r²SCAN at 500 eV (PAW, Γ point, dipole correction) then relaxed it for up to 12 steps, towards 0.12 eV/Å. Atoms tagged 0 stayed where the potentials put them, and those tagged 2 moved as one body. The undoped stacks' and crystalline oxides' values were calculated beforehand in the DFT code, with the same PAW files. A threshold shift is the vacuum step of a blank, which is the same stack with a layer of HfO₂, less this stack's.", "check_against_measurements": "This method missed its check: for six elements, differences between mean shifts were 0.32 V off, where 0.25 was allowed and predicting no change gives 0.44. That supports a large change's direction, and not its size. The other quantities are unchecked. No measured shift was compared for Nb. No measured shift was compared for Zr.", "limits": "There is no silicon channel, gate metal or fixed charge, and the layer was put at the interface by hand. The potentials have no explicit long-range electrostatics. PET-MAD's energies favour large dipoles more than r²SCAN's do, so it probably exaggerates differences between layers. The slab's free faces can set its gap. The melt's height is fixed by an assumed volume for each oxide, which the added thickness mostly repeats.", "note": "This is one small glass. Its step scatters from glass to glass by 0.6 to 1.2 V, depending on the layer, so only the mean of many is a prediction. A state's shares are as the DFT code divides it among the atoms, and another division would give other shares.", "zero_of_the_shifts": "The blank only adds HfO₂ to HfO₂, which should shift nothing, yet its vacuum step lies 0.26 ± 0.05 V from that of the stack with no layer, for an unknown cause. So the zero of these shifts is unsure by about that much, and those from the blank were mostly more negative than the measured ones. This layer's mean shift is negative from the blank and positive from the stack with no layer, so the calculation doesn't show which way it moves a threshold.", "threshold_shift_of_all_cells_V": {"mean": -0.156, "standard_error": 0.06, "cells": 126, "mean_from_the_stack_with_no_layer": 0.112}, "r2SCAN": {"vacuum_step_hafnia_less_silica_eV": 0.324, "slab_gap_eV": 2.015, "highest_filled_state_shares": {"O": 0.95, "Si": 0.0, "Hf": 0.05, "Nb": 0.0, "Zr": 0.0}, "lowest_empty_state_shares": {"O": 0.35, "Si": 0.01, "Hf": 0.03, "Nb": 0.6, "Zr": 0.0}, "threshold_shift_V": -1.849, "largest_force_left_eV_per_angstrom": 0.086, "dopants": {"Nb": {"effective_coordination_number": 4.66, "oxygen_bond_angstrom": 1.925, "share_of_its_oxygens_on_Si": 0.15, "share_of_its_oxygens_on_Hf": 0.63}, "Zr": {"effective_coordination_number": 4.88, "oxygen_bond_angstrom": 2.047, "share_of_its_oxygens_on_Si": 0.3, "share_of_its_oxygens_on_Hf": 0.3}}, "Si_O_Si_bridges": 44, "oxygens_on_one_Si": 8, "O_O_bonds": 0}, "structure_from_the_learned_potentials": {"cell_angstrom": [10.5, 10.5, 30.0], "elements": "O Si Si O O O Si O O O O Si O Si Si O Si Si O O O Si Si O O O O O O O O O Si O O O Si Si O O O Si O O O O Si O Si O Si O O O O Si O O Si Si O O Si Si O O Si O Si O O O Hf O O Hf O O Hf O O O Hf Hf Hf O O Hf O O Hf O O Hf O O O Hf O O O O O O Hf Hf O O O O O O O O O O O Hf Hf O O O O O O Hf Hf O O Hf O O Hf Hf Hf O O O O Hf O Hf Hf Hf O O O O Nb O O Nb Nb O Nb O O O Zr O O O O Zr Nb O O O Nb O O", "tags": "110111100111101011111011101101111001010000000011000001100111110010010000122122112221122122111222111111122111211212221221112122122211222221111221111111111111111111111111111", "positions_angstrom": [[1.566, 2.542, 9.699], [1.581, 7.86, 9.583], [0.545, 3.571, 9.02], [0.725, 2.36, 12.194], [10.145, 4.277, 10.147], [8.664, 2.74, 11.8], [4.81, 2.698, 11.646], [4.433, 6.752, 5.434], [5.133, 9.379, 5.93], [7.982, 9.239, 10.322], [4.866, 5.474, 9.696], [10.152, 6.544, 11.742], [7.138, 7.673, 17.211], [8.955, 9.348, 7.07], [5.24, 10.364, 12.319], [5.259, 4.156, 5.49], [7.986, 7.813, 11.06], [6.962, 9.27, 14.609], [1.155, 9.58, 12.948], [5.135, 2.169, 10.122], [9.004, 5.345, 11.973], [8.358, 6.497, 8.324], [2.376, 9.756, 11.943], [5.949, 5.684, 14.669], [3.238, 3.168, 11.662], [4.256, 7.725, 7.871], [8.505, 6.75, 9.91], [0.382, 7.11, 10.377], [6.817, 6.023, 8.247], [5.033, 1.43, 12.642], [6.643, 7.256, 11.748], [6.525, 9.831, 13.13], [5.832, 0.791, 9.571], [9.848, 2.943, 8.046], [9.446, 10.3, 8.284], [3.836, 9.528, 12.812], [4.066, 5.213, 5.868], [2.009, 2.219, 11.22], [5.896, 3.523, 7.9], [5.955, 1.586, 5.974], [10.474, 4.151, 5.757], [6.244, 3.152, 6.354], [1.408, 8.662, 8.107], [2.59, 8.597, 5.866], [10.284, 9.016, 6.145], [8.441, 7.936, 7.644], [8.703, 4.124, 10.932], [9.787, 0.642, 10.754], [6.064, 0.06, 6.588], [7.864, 3.404, 6.167], [1.165, 8.214, 6.574], [2.559, 4.74, 5.42], [1.379, 4.453, 7.923], [7.436, 1.072, 9.533], [2.564, 0.72, 11.312], [1.242, 4.994, 6.372], [0.971, 6.608, 6.403], [2.519, 6.559, 9.426], [9.786, 1.592, 12.082], [8.693, 0.062, 9.708], [5.408, 10.182, 10.715], [7.358, 4.239, 10.008], [9.262, 3.897, 6.832], [3.867, 6.323, 8.66], [2.314, 8.821, 10.645], [5.434, 0.229, 8.088], [4.122, 8.143, 6.273], [9.232, 7.832, 12.137], [6.134, 4.733, 8.961], [9.126, 5.378, 7.474], [7.634, 10.082, 6.431], [3.843, 5.244, 7.467], [8.425, 0.076, 17.338], [5.501, 7.819, 22.763], [5.5, 0.043, 22.57], [0.217, 2.577, 19.265], [9.001, 7.819, 22.762], [7.253, 5.333, 24.525], [3.66, 9.034, 15.161], [7.247, 6.528, 20.856], [9.003, 0.042, 22.57], [0.25, 2.892, 24.575], [9.001, 4.04, 24.152], [9.092, 5.132, 20.462], [5.507, 0.934, 17.029], [3.75, 5.334, 24.525], [8.999, 2.568, 22.762], [3.603, 7.759, 19.265], [3.75, 8.142, 24.577], [7.25, 2.891, 24.58], [8.978, 10.437, 20.511], [9.275, 1.148, 18.813], [6.556, 4.799, 17.342], [9.002, 9.289, 24.153], [0.251, 8.141, 24.576], [0.252, 0.084, 24.527], [1.955, 6.61, 18.468], [0.208, 7.782, 19.271], [3.035, 7.007, 14.738], [2.772, 3.867, 14.513], [7.138, 9.104, 20.494], [7.306, 1.133, 20.938], [0.192, 9.253, 20.695], [0.25, 5.334, 24.525], [2.002, 4.039, 24.151], [5.419, 5.358, 20.499], [1.86, 1.344, 19.123], [3.843, 1.332, 20.875], [7.251, 0.082, 24.527], [7.017, 10.411, 15.743], [5.802, 2.175, 18.89], [9.003, 5.293, 22.567], [4.155, 4.103, 19.75], [2.002, 0.042, 22.57], [5.502, 5.293, 22.569], [5.502, 2.568, 22.764], [0.076, 3.861, 20.662], [5.502, 4.04, 24.152], [7.25, 6.704, 23.051], [1.336, 5.487, 15.769], [5.506, 6.878, 18.922], [1.573, 8.946, 15.365], [2.002, 2.568, 22.762], [0.164, 1.226, 20.933], [3.751, 2.892, 24.578], [3.751, 1.453, 23.053], [3.654, 2.344, 19.064], [7.252, 8.141, 24.579], [2.0, 5.293, 22.568], [2.001, 9.289, 24.152], [7.145, 4.135, 20.124], [3.827, 6.601, 20.881], [0.25, 6.703, 23.05], [5.502, 9.29, 24.153], [0.25, 1.453, 23.052], [2.001, 7.82, 22.76], [3.751, 0.083, 24.528], [10.03, 0.092, 16.011], [7.467, 1.946, 17.024], [2.019, 10.359, 20.467], [9.001, 9.093, 18.761], [7.25, 1.454, 23.053], [3.75, 6.704, 23.051], [5.61, 0.16, 20.228], [1.744, 3.505, 17.928], [4.258, 0.376, 18.474], [9.602, 0.679, 13.411], [9.139, 3.816, 18.527], [2.839, 3.982, 16.487], [8.567, 8.795, 14.532], [3.855, 5.423, 16.882], [10.284, 9.691, 14.462], [7.28, 3.431, 18.3], [4.102, 2.642, 16.921], [1.741, 7.136, 16.628], [5.693, 8.268, 14.959], [3.702, 5.865, 12.557], [4.294, 0.271, 15.562], [5.686, 5.778, 12.763], [0.051, 6.569, 20.858], [6.646, 10.188, 18.309], [0.813, 6.132, 12.807], [8.899, 6.579, 18.966], [5.669, 6.538, 16.491], [7.394, 7.742, 19.142], [0.105, 7.694, 17.088], [1.933, 8.955, 19.006], [5.726, 3.91, 12.143], [2.347, 5.579, 13.786], [3.776, 8.047, 16.972], [3.984, 9.28, 20.488]]}, "structure_after_r2SCAN": {"cell_angstrom": [10.5, 10.5, 30.0], "elements": "O Si Si O O O Si O O O O Si O Si Si O Si Si O O O Si Si O O O O O O O O O Si O O O Si Si O O O Si O O O O Si O Si O Si O O O O Si O O Si Si O O Si Si O O Si O Si O O O Hf O O Hf O O Hf O O O Hf Hf Hf O O Hf O O Hf O O Hf O O O Hf O O O O O O Hf Hf O O O O O O O O O O O Hf Hf O O O O O O Hf Hf O O Hf O O Hf Hf Hf O O O O Hf O Hf Hf Hf O O O O Nb O O Nb Nb O Nb O O O Zr O O O O Zr Nb O O O Nb O O", "tags": "110111100111101011111011101101111001010000000011000001100111110010010000122122112221122122111222111111122111211212221221112122122211222221111221111111111111111111111111111", "positions_angstrom": [[1.567, 2.545, 9.669], [1.584, 7.892, 9.584], [0.545, 3.571, 9.02], [0.718, 2.428, 12.161], [10.141, 4.306, 10.129], [8.642, 2.827, 11.802], [4.79, 2.831, 11.612], [4.433, 6.752, 5.434], [5.133, 9.379, 5.93], [7.916, 9.338, 10.228], [4.866, 5.48, 9.687], [10.049, 6.688, 11.68], [7.046, 8.23, 17.07], [8.955, 9.348, 7.07], [5.227, 10.507, 12.265], [5.259, 4.156, 5.49], [7.892, 7.93, 10.984], [6.947, 9.636, 14.577], [1.107, 9.7, 12.909], [5.142, 2.282, 10.09], [8.973, 5.435, 11.934], [8.358, 6.497, 8.324], [2.339, 9.835, 11.92], [5.81, 6.102, 14.572], [3.212, 3.261, 11.606], [4.256, 7.725, 7.871], [8.462, 6.812, 9.902], [0.316, 7.211, 10.313], [6.817, 6.023, 8.247], [5.013, 1.566, 12.597], [6.518, 7.415, 11.611], [6.557, 10.022, 13.026], [5.822, 0.89, 9.538], [9.848, 2.943, 8.046], [9.446, 10.3, 8.284], [3.828, 9.686, 12.77], [4.066, 5.213, 5.868], [2.006, 2.276, 11.201], [5.896, 3.523, 7.9], [5.955, 1.586, 5.974], [10.474, 4.151, 5.757], [6.244, 3.152, 6.354], [1.408, 8.662, 8.107], [2.59, 8.597, 5.866], [10.284, 9.016, 6.145], [8.441, 7.936, 7.644], [8.698, 4.192, 10.926], [9.749, 0.744, 10.708], [6.064, 0.06, 6.588], [7.864, 3.404, 6.167], [1.165, 8.214, 6.574], [2.559, 4.74, 5.42], [1.379, 4.453, 7.923], [7.426, 1.178, 9.456], [2.553, 0.78, 11.255], [1.242, 4.994, 6.372], [0.971, 6.608, 6.403], [2.516, 6.582, 9.424], [9.77, 1.686, 12.042], [8.667, 0.152, 9.666], [5.383, 10.295, 10.67], [7.357, 4.268, 9.999], [9.262, 3.897, 6.832], [3.867, 6.323, 8.66], [2.316, 8.848, 10.653], [5.434, 0.229, 8.088], [4.122, 8.143, 6.273], [9.105, 7.949, 12.083], [6.134, 4.733, 8.961], [9.126, 5.378, 7.474], [7.634, 10.082, 6.431], [3.843, 5.244, 7.467], [8.299, 0.676, 17.19], [5.371, 8.542, 22.592], [5.37, 0.765, 22.399], [0.1, 3.205, 19.121], [8.871, 8.541, 22.591], [7.123, 6.055, 24.354], [3.618, 9.491, 15.072], [7.114, 7.207, 20.674], [8.873, 0.765, 22.4], [0.12, 3.615, 24.404], [8.871, 4.762, 23.981], [8.982, 5.79, 20.315], [5.382, 1.484, 16.867], [3.62, 6.056, 24.354], [8.869, 3.291, 22.591], [3.493, 8.401, 19.11], [3.62, 8.864, 24.406], [7.12, 3.614, 24.409], [8.863, 11.097, 20.361], [9.152, 1.773, 18.633], [6.436, 5.331, 17.238], [8.872, 10.012, 23.982], [0.121, 8.864, 24.405], [0.122, 0.806, 24.356], [1.828, 7.2, 18.355], [0.082, 8.432, 19.102], [2.915, 7.504, 14.577], [2.747, 4.301, 14.396], [7.04, 9.765, 20.346], [7.204, 1.81, 20.758], [0.08, 9.919, 20.51], [0.12, 6.056, 24.354], [1.871, 4.762, 23.98], [5.292, 6.001, 20.338], [1.739, 1.945, 18.982], [3.71, 1.974, 20.714], [7.121, 0.804, 24.356], [6.967, 10.906, 15.563], [5.695, 2.716, 18.802], [8.872, 6.015, 22.396], [4.082, 4.723, 19.543], [1.872, 0.764, 22.399], [5.371, 6.016, 22.398], [5.371, 3.291, 22.593], [-0.009, 4.558, 20.458], [5.371, 4.762, 23.981], [7.12, 7.427, 22.88], [1.28, 5.934, 15.634], [5.392, 7.486, 18.755], [1.548, 9.433, 15.367], [1.871, 3.29, 22.591], [0.01, 1.918, 20.768], [3.621, 3.615, 24.407], [3.62, 2.175, 22.882], [3.535, 2.947, 18.92], [7.121, 8.864, 24.408], [1.87, 6.016, 22.398], [1.871, 10.012, 23.982], [7.032, 4.784, 19.988], [3.709, 7.245, 20.706], [0.12, 7.426, 22.88], [5.372, 10.012, 23.982], [0.119, 2.176, 22.881], [1.87, 8.542, 22.589], [3.621, 0.806, 24.357], [9.958, 0.525, 15.938], [7.307, 2.507, 16.866], [1.922, 10.978, 20.318], [8.887, 9.705, 18.594], [7.12, 2.176, 22.882], [3.62, 7.427, 22.88], [5.51, 0.817, 20.096], [1.67, 4.078, 17.81], [4.134, 0.974, 18.318], [9.549, 0.813, 13.367], [9.003, 4.392, 18.361], [2.757, 4.504, 16.36], [8.515, 9.067, 14.581], [3.743, 5.967, 16.748], [10.25, 9.943, 14.529], [7.16, 3.973, 18.208], [4.039, 3.184, 16.775], [1.658, 7.607, 16.51], [5.621, 8.716, 14.938], [3.644, 6.187, 12.423], [4.217, 0.746, 15.407], [5.603, 5.967, 12.686], [-0.09, 7.257, 20.686], [6.524, 10.738, 18.144], [0.719, 6.372, 12.746], [8.782, 7.202, 18.792], [5.591, 7.044, 16.411], [7.279, 8.378, 19.001], [-0.012, 8.184, 16.86], [1.818, 9.574, 18.834], [5.668, 4.06, 12.13], [2.3, 5.997, 13.691], [3.687, 8.536, 16.867], [3.862, 9.92, 20.332]]}, "run_times": ["melt and quench of 2 cells with the learned potential PET-MAD, 64 runs (171 atoms): 4,089 to 6,558 s each on 4 vCPUs (AMD EPYC).", "r²SCAN relaxation, 128 runs (171 atoms): 105 to 1,025 s each on 16 vCPUs (AMD EPYC, Intel Xeon).", "HSE06 single point, 4 runs (171 atoms): 503 to 756 s each on 16 vCPUs (AMD EPYC)."]}